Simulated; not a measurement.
{"formula": "Ca2LaAgF8", "space_group": "I4/mmm", "property": "spin–orbit splittings at the band edges", "method": {"name": "r²SCAN with spin–orbit coupling", "program": "dft", "known_error": "In our tests on 11 semiconductors with no atom heavier than tellurium, r²SCAN's split-off energies were typically 5% under the measured ones (in Carrier and Wei, arXiv:cond-mat/0403409), while its gaps are usually too narrow, and its spin splittings have had only one test against measurement (Sakano et al., arXiv:1205.3005)."}, "notes": ["The bands, and so the gap, were made self-consistent with spin–orbit coupling, with no atom moved.", "The crystal has an inversion, which with time reversal keeps every level twofold, so no band's spins are split.", "Coordinates of k are in the reciprocal axes of the conventional cell.", "The remaining notes are on the crystal's structure and ground state.", "r²SCAN puts Cu's and Ag's filled d levels too high, so such a compound's gap is typically 1 to 2 eV too narrow, and can close."], "values": {"r²SCAN_gap_without_the_coupling_eV": 4.0, "r²SCAN_gap_with_the_coupling_eV": 3.87, "valence_top_at": "zone-boundary point k = (0.5, 0, 0.5)", "conduction_bottom_at": "Γ", "valence_split_off_energy_eV": 0.18, "valence_spin_splitting_meV": 0, "valence_spin_splitting_coefficient_α_eV_Å": 0, "conduction_spin_splitting_meV": 0, "conduction_spin_splitting_coefficient_α_eV_Å": 0}, "structure": {"cell": {"a": 5.569, "c": 11.314}, "sites": [["Ag", "2a", 0, 0, 0], ["Ca", "4d", 0, 0.5, 0.25], ["La", "2b", 0, 0, 0.5], ["F", "16m", 0.2421, 0.2421, 0.3681]], "relaxed_in": "r²SCAN", "starting_structure": "a calculated one, made by putting other elements into a structure from the Materials Project or the Crystallography Open Database and relaxing it with the learned potential PET-OMat"}, "ground_state": {"method": "r²SCAN", "program": "dft", "energy_above_hull_meV_per_atom": 38, "magnetic_order": "none"}, "notes_on_the_results": {"notes": ["Without the coupling, the valence edge at the zone-boundary point k = (0.5, 0, 0.5) has three levels within 159 meV. With it, the second pair of levels there lies 200 meV lower than the first, and the third 262 meV lower. That fits one threefold level which the crystal field has split, with a split-off energy of 180 meV, though the levels' orbitals weren't examined. The coupling has the reverse of its sign in p orbitals, so papers often give this energy a minus sign.", "Without the coupling, the conduction edge isn't a threefold level that lies clear of the other bands, so it gets no split-off energy."]}, "run_times": {"this_property": ["r²SCAN+SOC single point with band energies (12 atoms, 75 k-points, with a search for the band edges over many further k-points): 13 s on 16 vCPUs (AMD EPYC)."]}}